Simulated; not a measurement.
{"formula": "Ba3In2MoO9", "space_group": "Immm", "property": "relaxed structure and formation energy", "method": {"name": "r²SCAN", "program": "dft", "known_error": "On oxides and halides in our tests, it missed measured formation enthalpies by 0.07 eV per atom and volumes by 1% on average. Its competing phases and elements may have used any of our builds. Put on one zero, their energies agreed within 0.13 meV per atom in nine of ten, but about one magnetic run in fifty ended in another state."}, "notes": ["A learned potential took the relaxation's first steps, and DFT finished it. No distortion of lower symmetry was looked for, except any that an order of spins or orbitals brings, so the crystal may be unstable against one.", "The hull is built from a list of measured and predicted phases of these elements, in the same method. Most of those were relaxed by a learned potential and then loosely by DFT, which in a few left the potential's cell as it was.", "In our tests the cohesive energies of 22 transition metals missed by 0.4 eV per atom on average, and a compound carries its elements' errors in proportion.", "A label such as Ba1 counts that element's sites, in the structure's order.", "The formation energy is relative to bcc Ba, tetragonal In, bcc Mo and O₂ molecules.", "The gap in r²SCAN is typically 20 to 30% too narrow, by our tests."], "caution": "Some of these results are doubtful; see the notes after them.", "values": {"formation_energy_eV_per_atom": -2.537, "energy_above_hull_meV_per_atom": 0, "cohesive_energy_eV_per_atom": 5.34, "band_gap_eV": 2.03, "gap_is_direct": false, "least_direct_gap_eV": 2.07, "density_g_per_cm3": 6.76, "volume_Å3_per_atom": 14.44, "magnetic_order": "none", "dimensions_of_bonding": 3, "is_polar": false, "nearest_neighbours_Å": {"Mo–O": 1.9, "In–O": 2.02, "Ba–O": 2.83}, "neighbours": {"Ba1": "12 O at 2.89 to 3.05 Å [BaO₁₂ cuboctahedron]", "Ba2": "12 O at 2.83 to 3.01 Å [BaO₁₂ cuboctahedron]", "In1": "6 O (4 at 2.13 and 2 at 2.14 Å) [InO₆ octahedron]", "In2": "6 O (2 at 2.02 and 4 at 2.26 Å, the nearest two 180° apart)", "In3": "6 O (2 at 2.08, 2 at 2.17 and 2 at 2.24 Å) [InO₆ octahedron]", "Mo": "6 O (2 at 1.90, 2 at 1.92 and 2 at 1.95 Å) [MoO₆ octahedron]", "O1 and O3": "2 In at 2.02 to 2.14 Å (179 to 180° apart) and 4 Ba at 2.83 to 2.95 Å", "O2, O4 and O5": "1 Mo at 1.90 to 1.95 Å, 1 In at 2.17 to 2.26 Å (Mo–O–In 177 to 180°) and 4 Ba at 2.93 to 3.05 Å"}, "shortest_distances_of_other_pairs_Å": {"Ba–In": 3.51, "Ba–Mo": 3.63, "Ba–Ba": 3.9}, "lowest_mixture_of_other_formulas": [{"formula": "Ba2MoO5", "space_group": "Pna2_1", "share_of_atoms": 0.533, "formation_energy_eV_per_atom": -2.823, "structure_is_by_analogy": true}, {"formula": "BaIn2O4", "space_group": "P2_1/m", "share_of_atoms": 0.467, "formation_energy_eV_per_atom": -2.17, "structure_is_from": "OQMD"}], "energy_above_that_mixture_meV_per_atom": -19}, "structure": {"cell": {"a": 5.889, "b": 8.325, "c": 17.669}, "sites": [["Ba", "4g", 0, 0.2345, 0], ["Ba", "8l", 0, 0.2583, 0.3375], ["In", "2b", 0, 0.5, 0.5], ["In", "2c", 0.5, 0.5, 0], ["In", "4i", 0, 0, 0.1702], ["Mo", "4j", 0.5, 0, 0.3335], ["O", "4h", 0, 0.2424, 0.5], ["O", "8l", 0, 0.2696, 0.1715], ["O", "8m", 0.2495, 0, 0.0872], ["O", "8m", 0.2631, 0, 0.2564], ["O", "8m", 0.2718, 0, 0.4096]], "relaxed_in": "r²SCAN", "before_relaxation": {"source": "a guess, made by putting other elements into another crystal's structure, and relaxing or resizing it with learned potentials", "space_group": "Immm", "cell": {"a": 5.885, "b": 8.323, "c": 17.661}, "sites": [["Ba", "4g", 0, 0.2346, 0], ["Ba", "8l", 0, 0.2577, 0.3372], ["In", "2b", 0, 0.5, 0.5], ["In", "2c", 0.5, 0.5, 0], ["In", "4i", 0, 0, 0.17], ["Mo", "4j", 0.5, 0, 0.3335], ["O", "4h", 0, 0.2424, 0.5], ["O", "8l", 0, 0.2696, 0.1718], ["O", "8m", 0.2496, 0, 0.0872], ["O", "8m", 0.2635, 0, 0.2565], ["O", "8m", 0.2717, 0, 0.4096]]}}, "notes_on_the_results": {"notes": ["Through its 12 O, Ba1 shares faces with 6 Ba, 6 In and 2 Mo, and corners with 12 Ba. Through its 12 O, Ba2 shares faces with 6 Ba, 5 In and 3 Mo, and corners with 12 Ba. Through its 6 O, In1 shares faces with 8 Ba, and corners with 6 In (In–O–In 179 to 180°). Through their 6 O, In2 and In3 each share faces with 8 Ba, and corners with 2 In (In–O–In 179 to 180°) and 4 Mo. Through its 6 O, Mo shares faces with 8 Ba, and corners with 6 In.", "Learned potentials relaxed some other structures of this formula and put them higher, and DFT didn't calculate them, so one may still be lower. The nearest is in space group P-3m1, and is estimated to lie about 10 meV per atom higher.", "The relaxed crystal is itself among the listed phases, one built by analogy with a form of Ba₃In₂WO₉.", "No moments survive from a start with parallel spins.", "The band gap is indirect, from Γ to the zone-boundary point k = (0, 0, 1). The least direct gap lies at the zone-boundary point k = (0, 0, 1). Here k is in the reciprocal axes of the conventional cell."]}, "run_times": {"relaxation_and_ground_state": ["The learned potential PET-MAD, first guess at the structure, which DFT may not use (30 atoms): 10 s on 4 vCPUs (AMD EPYC).", "r²SCAN single point (30 atoms, 24 k-points, spin-polarised): 31 s on 4 vCPUs (AMD EPYC).", "r²SCAN single point (30 atoms, 120 k-points): 9 s on 16 vCPUs (AMD EPYC).", "r²SCAN relaxation (30 atoms, 24 k-points, 7 steps): 15 s on 16 vCPUs (AMD EPYC).", "r²SCAN single point with band energies, 2 runs (30 atoms, 24 k-points): 17 s (bands at 27 k-points) and 28 s (bands at 63 k-points) on 16 vCPUs (AMD EPYC).", "Together these used 21 vCPU-minutes."]}}